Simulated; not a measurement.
{"formula": "InIr2Te3", "space_group": "P-3m1", "property": "orbital make-up of the electronic states", "method": {"name": "r²SCAN+rVV10, with Löwdin's projections of the states", "program": "our DFT code", "known_error": "In our tests on 61 crystals, our DFT code and VASP agreed within 0.05 eV on a centre and 1 point on a share nine times in ten, but another choice of orbitals often changes a share by 10 to 60% of itself, and typically moves a centre by 0.1 eV, or by 0.3 for an early metal's d and 0.7 for a metal's p."}, "notes": ["Our DFT code projects the states on free atoms' orbitals, made orthogonal by Löwdin's method, and our own script averages over energy, so counts and shares are approximate.", "A shell's centre is the mean energy of the middle 80% of its filled states, over all its element's atoms, and its marks are the means around their 10% and 90% points. Its count includes its share of the bonds, so a formally empty shell has one too.", "Energies are from the Fermi level, and states are counted down to −12 eV, or −17 for In 5s, In 5p, Te 5s and Te 5p. A shell may have gaps between its marks, so its centre is a mean and needn't be a level. Weight in a distant band can pull a mark far out, and the centre too.", "Densities of states are of both spins, and are converged to about 5%, except beside narrow peaks and in dips. Those at the Fermi level are averaged over about 0.1 eV, so beside a steep edge they take in its tail.", "The rest of the states lies in shells that aren't named, such as most elements' outer s, or in no orbital, as between the atoms. Most metals' empty p shells aren't projected on, so their neighbours' counts and shares take in part of that weight.", "These states are calculated without spin–orbit coupling, which would split In 5p, Ir 5d and Te 5p."], "structure": {"cell": {"a": 7.739, "c": 5.512}, "sites": [["In", "2d", "1/3", "2/3", 0.2866], ["Ir", "1a", 0, 0, 0], ["Ir", "3e", 0.5, 0, 0], ["Te", "6i", 0.1706, 0.8294, 0.7465]], "relaxed_in": "r²SCAN+rVV10", "starting_structure": "a calculated one from the Alexandria database"}, "values": {"filled_shells": {"In 5s": {"electrons_per_atom": 1.4, "centre_eV": -4.98, "lower_mark_eV": -6.7, "upper_mark_eV": -1.1}, "In 5p": {"electrons_per_atom": 1.7, "centre_eV": null, "lower_mark_eV": null, "upper_mark_eV": -0.7}, "Ir 5d": {"electrons_per_atom": 8.2, "centre_eV": -2.42, "lower_mark_eV": -4.8, "upper_mark_eV": -0.8}, "Te 5s": {"electrons_per_atom": 1.8, "centre_eV": -11.52, "lower_mark_eV": -12.7, "upper_mark_eV": -6.7}, "Te 5p": {"electrons_per_atom": 4.0, "centre_eV": -3.41, "lower_mark_eV": -6.0, "upper_mark_eV": -0.6}}, "states_at_the_fermi_level_per_eV_per_atom": 0.58, "mean_states_per_eV_per_atom_in_ranges_from_the_fermi_level": {"−1.5 to 0 eV": 0.95, "−0.3 to 0 eV": 0.77, "0 to 0.3 eV": 0.43, "0 to 1.5 eV": 0.23}, "shares_at_the_fermi_level_percent": {"Te 5p": 47, "Ir 5d": 37, "In 5p": 6, "In 5s": 4, "Te 5s": 1, "the rest": 5}, "states_at_the_fermi_level_per_eV_per_atom_of_its_element": {"In 5s": 0.13, "In 5p": 0.22, "Ir 5d": 0.64, "Te 5s": 0.015, "Te 5p": 0.55}}, "ground_state": {"method": "r²SCAN+rVV10", "program": "our DFT code", "energy_above_hull_meV_per_atom": 112, "magnetic_order": "none"}, "notes_on_the_results": {"notes": ["Part of In 5p lies far down, among the s bands, which pull its lower mark down to −11.3 eV, and can pull its centre too, which comes out at −3.70 eV, so neither is given as a value.", "Within 1.5 eV of the Fermi level the density of states, per eV and atom and averaged over about 0.1 eV, is highest (1.48) at the lower end of that range. Within 1.5 eV of the Fermi level it is lowest (0.093) at +1.30 eV."]}, "run_times": {"this_property": ["Our DFT code, r²SCAN+rVV10 single point with density of states (12 atoms, 252 k-points, 1,200-point k-mesh for the density of states): 28 s on 16 vCPUs (AMD EPYC)."]}}